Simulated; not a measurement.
{"formula": "ZrFeNiSi2", "space_group": "I-4m2", "property": "magnetocrystalline anisotropy and orbital moments", "method": {"name": "r²SCAN with spin–orbit coupling, in the projected form, by second variation, summed by tetrahedra", "program": "dft", "known_error": "On 20 ferromagnetic metals in our tests, given their measured structures and orders, it had the measured easy direction for 16 and the anisotropy constant within a factor of two for 10, but another order can reverse its sign. r²SCAN has no unique form for spins that can tilt. On 60 random magnets with small cells, in the DFT code but with smearing, older PAW data and coarser k-meshes, the spin–orbit part in its multicollinear form, which we trust less, differed from the projected form's by a median of 21%, and had the other sign for 6. In the projected form, second variation came within 10% of self-consistent runs for 56 of the 58 of those that had both."}, "notes": ["In the calculated order, spins are opposed in half of the Fe–Fe pairs at 3.77 Å and in all at 5.33 Å. The real crystal's pattern can be another.", "The anisotropy is for 0 K, and includes the dipolar energy. We haven't tested the orbital moments against measurements.", "The remaining notes are on the crystal's structure and ground state.", "r²SCAN puts the magnetic metals Cr, Fe and Co too low in energy beside many of their compounds, so one that has been made can seem unstable, most of all where that element is among its competing phases.", "A non-collinear magnetic order, of which none was calculated, may be lower.", "r²SCAN can give a metal moments that are too large, or that the real one lacks, and can choose the wrong order."], "caution": "The crystal's structure or ground state is in some doubt; see the notes after the results.", "structure": {"cell": {"a": 3.766, "c": 9.651}, "sites": [["Zr", "2a", 0, 0, 0], ["Fe", "2c", 0, 0.5, 0.25], ["Ni", "2d", 0, 0.5, 0.75], ["Si", "4e", 0, 0, 0.3786]], "relaxed_in": "r²SCAN", "starting_structure": "a calculated one from the Alexandria database"}, "values": {"anisotropy_constant_MJ_per_m3": 0.089, "anisotropy_energy_meV_per_magnetic_atom": 0.038, "easy_axis": "[1 0 0.13]", "hard_axis": "[−0.87 0 1]", "direction_is_clear_of_the_k_point_error": true, "orbital_moments_μB": {"spins along [1 0 0.13]": {"Zr": -0.003, "Fe": 0.034}, "spins along b": {"Zr": 0.0, "Fe": 0.035}}}, "ground_state": {"method": "r²SCAN", "program": "dft", "energy_above_hull_meV_per_atom": 25, "magnetic_order": "antiferromagnetic"}, "notes_on_the_results": {"notes": ["Spin–orbit coupling is added to the collinear state by second variation. In r²SCAN the spin moments within atomic spheres are Fe ±1.37 μB.", "The easiest direction is [1 0 0.13]. Spins along b cost 0.0379 meV per magnetic atom more, and along [−0.87 0 1], the hardest, 0.1299. The barrier between the first two is K = 0.089 MJ/m³, to within about 0.009 from the k-points and how they are summed. The order has less symmetry than the crystal, and this is for the domain whose spins are reversed by the shortest step along a and kept by that along b.", "In meV per magnetic atom, the energy along b less that along [1 0 0.13] is made of +0.047 from spin–orbit coupling in second variation with smearing, +0.000 from removing the smearing and −0.009 from the dipolar fields between the atoms (without a sample's shape). Half the change in each element's spin–orbit energy is Zr +0.000, Fe +0.026, Ni +0.022, Si −0.004. That splits what two elements cause together equally between them, and would add up to the first part if second order were exact.", "Orbital moments are means over a site's atoms, projected on orthogonalised (Löwdin) atomic orbitals, in second variation, and positive where parallel to the atom's spin.", "The dipolar part is summed over the spin density of the run without spin–orbit coupling. It leaves out each atom's field on itself, taking an atom to be all the points that lie nearest to it. With touching spheres as the atoms, it would be −0.010 meV per magnetic atom, in place of −0.009.", "In its projected form, r²SCAN sees the spin density only along the direction that is being tested, so a tilt of the spins away from that direction has no exchange field.", "The finest k-mesh has 2,304 points. The directions' energies are summed on it by tetrahedra, which have no smearing but converge more slowly with the k-mesh. The density, the spin and orbital moments and the elements' shares have a Gaussian smearing of 0.1 eV. The PAW data and the cutoff, of 561 eV, are the defaults of the DFT code.", "The remaining notes are on the crystal's structure and ground state.", "In its magnetic order, a distortion strains the crystal by up to 0.2%, which is averaged out in the structure that is given."]}, "run_times": {"this_property": ["r²SCAN single point (10 atoms, 288 k-points, spin-polarised): 41 s on 4 vCPUs (Intel Xeon).", "NumPy and SciPy, dipolar sum over the spin density: 5 s on 4 vCPUs (Intel Xeon).", "r²SCAN single point with force-theorem magnetic anisotropy, continued from the converged state (10 atoms, 288 k-points, 2,304-point k-mesh for the non-self-consistent bands, spin-polarised): 11 min on 4 vCPUs (Intel Xeon).", "Together these used 48 vCPU-minutes."]}}